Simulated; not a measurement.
{"material": "amorphous SiO₂/largely crystalline HfO₂ with an oxide layer of 75% Zr and 25% Pm", "family": "dipole layers between amorphous silica and largely crystalline hafnia", "design": {"dopant": "Zr", "codopant": "Pm", "share": 25}, "added_cations_1e14_per_cm2": {"Pm": 1.81, "Zr": 5.44}, "method": "Learned potentials made this structure. NEP89 quenched the two films, and PET-MAD relaxed them, and then, with every mass set to 25 u, melted the middle of the stack at 5000 K, held it at 3200 K for 4.5 ps, cooled it to 1400 K in 9 ps and then to 100 K, and relaxed it. r²SCAN in our DFT code at 500 eV (PAW, Γ point, dipole correction) then relaxed it for up to 12 steps, towards 0.12 eV/Å. Atoms tagged 0 stayed where the potentials put them, and those tagged 2 moved as one body. The undoped stacks' and crystalline oxides' values were calculated beforehand in our DFT code, with the same PAW files. A threshold shift is the vacuum step of a blank, which is the same stack with a layer of HfO₂, less this stack's. The learned potential is poor for open 4f shells, so it melted La in place of Pm, and only the DFT relaxation tells the two apart. There Pm is trivalent, with its 4f electrons held in the core, so their levels are left out of the gap.", "check_against_measurements": "This method missed its check: for six elements, differences between mean shifts were 0.32 V off, where 0.25 was allowed and predicting no change gives 0.44. That supports a large change's direction, and not its size. The other quantities are unchecked. No measured shift was compared for Pm. No measured shift was compared for Zr.", "limits": "There is no silicon channel, gate metal or fixed charge, and the layer was put at the interface by hand. The potentials have no explicit long-range electrostatics. PET-MAD's energies favour large dipoles more than r²SCAN's do, so it probably exaggerates differences between layers. The slab's free faces can set its gap. The melt's height is fixed by an assumed volume for each oxide, which the added thickness mostly repeats.", "note": "This is one small glass. Its step scatters from glass to glass by 0.6 to 1.2 V, depending on the layer, so only the mean of many is a prediction. A state's shares are as our DFT code divides it among the atoms, and another division would give other shares.", "caution": "Some of these results are doubtful; see the notes after them.", "zero_of_the_shifts": "The blank only adds HfO₂ to HfO₂, which should shift nothing, yet its vacuum step lies 0.26 ± 0.05 V from that of the stack with no layer, for an unknown cause. So the zero of these shifts is unsure by about that much, and those from the blank were mostly more negative than the measured ones. This layer's mean shift is negative from the blank and positive from the stack with no layer, so the calculation doesn't show which way it moves a threshold.", "threshold_shift_of_all_cells_V": {"mean": -0.224, "standard_error": 0.069, "cells": 126, "mean_from_the_stack_with_no_layer": 0.037}, "r2SCAN": {"vacuum_step_hafnia_less_silica_eV": -2.417, "slab_gap_eV": 3.594, "highest_filled_state_shares": {"O": 0.95, "Si": 0.02, "Hf": 0.0, "Zr": 0.01, "Pm": 0.01}, "lowest_empty_state_shares": {"O": 0.41, "Si": 0.0, "Hf": 0.58, "Zr": 0.01, "Pm": 0.0}, "threshold_shift_V": 0.742, "largest_force_left_eV_per_angstrom": 0.144, "dopants": {"Pm": {"effective_coordination_number": 5.11, "oxygen_bond_angstrom": 2.336, "share_of_its_oxygens_on_Si": 0.33, "share_of_its_oxygens_on_Hf": 0.44}, "Zr": {"effective_coordination_number": 5.32, "oxygen_bond_angstrom": 2.074, "share_of_its_oxygens_on_Si": 0.41, "share_of_its_oxygens_on_Hf": 0.63}}, "Si_O_Si_bridges": 41, "oxygens_on_one_Si": 14, "O_O_bonds": 0}, "structure_from_the_learned_potentials": {"cell_angstrom": [10.5, 10.5, 29.0], "elements": "O O O Si O O O Si Si Si O O O O Si O O O O O O O O O O Si Si O O O Si Si O Si O O Si O O O Si Si Si O Si O O Si O O O O O O O O Si O Si O O Si Si O Si O Si Si O Si O O O Hf O O Hf O O Hf O O O Hf O O Hf Hf Hf O O Hf Hf O O O Hf Hf O O O O O O O Hf O Hf Hf Hf O O O O O O O Hf O O Hf O O Hf O Hf O O O Hf Hf O Hf O O O O O O O O Hf Hf O O O Zr O O Zr O Zr O O Zr O Zr Pm O Zr O O O O Pm O O", "tags": "10011101101011011000001010011010111000100000101001110010001011000011011122122111111212222111221121222212211112121222111122112111111121211222212111111111111111111111111", "positions_angstrom": [[9.46, 3.53, 12.852], [8.244, 7.063, 5.011], [1.873, 1.411, 6.83], [9.421, 7.713, 14.574], [10.153, 8.777, 13.533], [2.572, 6.013, 9.85], [1.326, 9.439, 7.099], [6.671, 6.282, 10.621], [0.128, 3.052, 9.258], [7.905, 9.722, 8.306], [4.51, 8.828, 14.244], [9.821, 8.393, 6.289], [6.664, 7.865, 10.412], [8.499, 9.175, 11.638], [4.308, 3.884, 6.22], [3.252, 9.592, 12.011], [3.842, 3.828, 10.458], [9.495, 9.501, 8.636], [7.973, 9.884, 5.096], [5.726, 4.216, 5.496], [7.394, 2.097, 5.363], [3.8, 10.243, 7.324], [0.912, 2.123, 13.432], [7.485, 3.846, 7.413], [7.331, 5.673, 9.274], [7.238, 3.66, 5.8], [0.405, 1.994, 6.58], [6.428, 0.717, 18.448], [7.416, 5.883, 11.973], [1.698, 5.361, 7.566], [3.65, 5.38, 10.892], [2.68, 9.256, 7.947], [1.728, 3.375, 9.019], [1.963, 9.244, 11.088], [0.04, 2.348, 10.723], [7.784, 0.582, 7.426], [1.443, 4.853, 6.036], [3.001, 4.612, 5.525], [2.993, 5.505, 12.359], [8.394, 4.509, 5.021], [8.338, 4.94, 8.271], [3.43, 1.327, 7.22], [1.965, 6.646, 8.505], [0.536, 7.417, 8.562], [7.014, 9.287, 11.022], [4.382, 4.26, 7.823], [9.548, 4.281, 9.2], [0.031, 8.687, 7.692], [7.431, 8.528, 7.268], [2.366, 9.554, 9.537], [1.461, 7.742, 11.403], [10.176, 7.775, 16.006], [0.649, 3.451, 5.943], [0.347, 5.81, 5.232], [7.094, 10.14, 9.64], [4.195, 2.248, 6.132], [9.213, 5.822, 5.548], [9.158, 5.789, 7.174], [4.528, 9.88, 12.985], [9.852, 1.128, 5.699], [0.648, 10.115, 11.506], [8.689, 0.977, 16.227], [8.248, 0.815, 5.872], [3.086, 7.684, 7.887], [8.273, 8.459, 5.853], [10.147, 2.132, 7.975], [9.772, 9.859, 12.344], [3.387, 3.426, 8.972], [3.798, 1.894, 8.692], [10.221, 2.215, 12.325], [9.286, 0.884, 12.632], [5.088, 6.015, 10.741], [9.201, 1.069, 21.713], [5.277, 9.906, 22.414], [8.994, 0.666, 17.871], [4.004, 2.763, 23.611], [5.476, 6.226, 22.101], [6.111, 9.22, 20.463], [9.489, 7.86, 21.289], [2.818, 4.654, 19.587], [4.093, 4.38, 18.032], [9.52, 8.247, 18.289], [0.595, 2.198, 20.005], [2.897, 7.789, 23.358], [1.201, 1.014, 17.782], [1.109, 4.439, 21.918], [5.37, 2.693, 22.071], [7.831, 1.026, 23.249], [0.439, 6.435, 21.901], [9.608, 5.072, 16.59], [6.291, 2.769, 19.933], [7.926, 1.202, 19.592], [2.657, 4.442, 23.221], [3.458, 9.744, 23.806], [8.982, 3.892, 21.438], [3.558, 9.715, 19.817], [0.038, 2.637, 22.178], [2.285, 0.876, 19.48], [6.076, 8.174, 22.903], [6.925, 6.014, 23.598], [3.863, 4.346, 21.576], [6.391, 4.412, 21.694], [6.564, 5.08, 18.475], [8.791, 9.547, 23.212], [1.202, 8.384, 22.448], [3.498, 4.948, 14.433], [1.436, 4.772, 14.138], [5.261, 9.613, 18.704], [7.718, 4.607, 19.972], [8.052, 7.648, 22.773], [1.0, 3.09, 16.145], [9.2, 2.696, 23.731], [4.004, 6.397, 19.466], [1.526, 2.772, 23.783], [1.627, 6.198, 23.662], [1.181, 0.78, 22.243], [3.927, 0.852, 17.974], [8.001, 8.053, 19.582], [7.825, 7.724, 14.508], [7.224, 6.668, 21.007], [10.288, 9.876, 21.65], [3.93, 7.816, 21.7], [8.644, 9.899, 20.155], [5.001, 2.515, 18.317], [6.214, 0.083, 23.989], [2.647, 7.973, 19.463], [3.814, 3.135, 15.027], [3.274, 2.67, 19.668], [9.034, 6.0, 19.274], [10.417, 6.421, 17.824], [5.137, 6.295, 17.606], [1.035, 9.651, 19.874], [7.963, 4.34, 23.096], [1.06, 4.592, 18.484], [6.494, 0.965, 21.684], [1.531, 6.454, 20.224], [8.627, 3.173, 18.781], [6.724, 2.779, 23.579], [9.355, 6.072, 23.109], [3.88, 0.967, 21.735], [4.082, 6.054, 23.62], [0.111, 2.819, 17.958], [2.756, 1.162, 23.382], [1.968, 9.669, 16.023], [7.323, 0.773, 15.465], [4.087, 8.252, 17.619], [3.239, 8.223, 15.652], [9.09, 2.585, 16.251], [9.782, 6.214, 13.887], [7.113, 5.876, 13.959], [2.145, 7.296, 14.278], [1.139, 6.495, 12.914], [1.553, 7.696, 17.792], [3.834, 6.204, 15.992], [10.192, 3.959, 14.725], [9.95, 0.092, 15.691], [7.627, 4.294, 16.782], [6.008, 2.347, 14.364], [6.491, 7.921, 18.245], [0.253, 9.582, 17.256], [6.14, 2.937, 16.706], [5.916, 9.814, 12.093], [7.882, 4.188, 14.716], [4.374, 0.835, 13.657], [2.214, 1.405, 15.136], [5.359, 4.918, 13.702], [6.518, 5.876, 16.113]]}, "structure_after_r2SCAN": {"cell_angstrom": [10.5, 10.5, 29.0], "elements": "O O O Si O O O Si Si Si O O O O Si O O O O O O O O O O Si Si O O O Si Si O Si O O Si O O O Si Si Si O Si O O Si O O O O O O O O Si O Si O O Si Si O Si O Si Si O Si O O O Hf O O Hf O O Hf O O O Hf O O Hf Hf Hf O O Hf Hf O O O Hf Hf O O O O O O O Hf O Hf Hf Hf O O O O O O O Hf O O Hf O O Hf O Hf O O O Hf Hf O Hf O O O O O O O O Hf Hf O O O Zr O O Zr O Zr O O Zr O Zr Pm O Zr O O O O Pm O O", "tags": "10011101101011011000001010011010111000100000101001110010001011000011011122122111111212222111221121222212211112121222111122112111111121211222212111111111111111111111111", "positions_angstrom": [[9.771, 3.553, 12.938], [8.244, 7.063, 5.011], [1.873, 1.411, 6.83], [9.594, 7.947, 14.421], [10.406, 8.907, 13.352], [2.507, 6.02, 9.878], [1.326, 9.439, 7.099], [6.72, 6.272, 10.604], [0.139, 3.073, 9.232], [7.905, 9.722, 8.306], [4.526, 9.175, 14.169], [9.821, 8.393, 6.289], [6.668, 7.825, 11.065], [8.613, 9.401, 11.562], [4.308, 3.884, 6.22], [3.374, 10.097, 11.949], [3.807, 3.87, 10.468], [9.495, 9.501, 8.636], [7.973, 9.884, 5.096], [5.726, 4.216, 5.496], [7.394, 2.097, 5.363], [3.8, 10.243, 7.324], [1.401, 2.044, 13.095], [7.485, 3.846, 7.413], [7.457, 5.911, 9.208], [7.238, 3.66, 5.8], [0.405, 1.994, 6.58], [6.576, 1.26, 18.314], [7.422, 5.553, 11.855], [1.698, 5.361, 7.566], [3.723, 5.46, 10.803], [2.68, 9.256, 7.947], [1.736, 3.391, 8.984], [2.156, 9.537, 11.046], [0.067, 2.412, 10.694], [7.784, 0.582, 7.426], [1.443, 4.853, 6.036], [3.001, 4.612, 5.525], [3.27, 5.8, 12.307], [8.394, 4.509, 5.021], [8.338, 4.94, 8.271], [3.43, 1.327, 7.22], [1.965, 6.646, 8.505], [0.536, 7.417, 8.562], [7.063, 9.368, 11.13], [4.382, 4.26, 7.823], [9.533, 4.282, 9.197], [0.031, 8.687, 7.692], [7.431, 8.528, 7.268], [2.488, 9.71, 9.485], [1.868, 7.999, 11.392], [10.291, 8.087, 15.87], [0.649, 3.451, 5.943], [0.347, 5.81, 5.232], [7.005, 9.932, 9.614], [4.195, 2.248, 6.132], [9.213, 5.822, 5.548], [9.158, 5.789, 7.174], [4.635, 10.283, 12.966], [9.852, 1.128, 5.699], [0.724, 10.251, 11.299], [8.802, 1.417, 16.08], [8.248, 0.815, 5.872], [3.086, 7.684, 7.887], [8.273, 8.459, 5.853], [10.147, 2.132, 7.975], [9.927, 10.025, 12.232], [3.389, 3.427, 8.971], [3.798, 1.894, 8.692], [10.514, 2.263, 12.317], [9.515, 1.006, 12.692], [5.145, 6.017, 10.379], [9.416, 1.606, 21.534], [5.492, 10.443, 22.235], [9.11, 1.103, 17.72], [4.218, 3.3, 23.433], [5.691, 6.763, 21.923], [6.304, 9.758, 20.269], [9.713, 8.399, 21.122], [3.047, 5.173, 19.421], [4.358, 4.894, 17.93], [9.757, 8.751, 18.144], [0.783, 2.718, 19.813], [3.112, 8.326, 23.179], [1.346, 1.495, 17.594], [1.324, 4.976, 21.74], [5.585, 3.23, 21.892], [8.045, 1.563, 23.071], [0.654, 6.972, 21.722], [9.801, 5.439, 16.566], [6.476, 3.307, 19.778], [8.103, 1.706, 19.433], [2.871, 4.979, 23.042], [3.672, 10.28, 23.628], [9.205, 4.43, 21.274], [3.758, 10.233, 19.623], [0.253, 3.174, 22.0], [2.464, 1.377, 19.265], [6.291, 8.711, 22.724], [7.14, 6.551, 23.42], [4.078, 4.883, 21.397], [6.606, 4.949, 21.516], [6.823, 5.638, 18.31], [9.006, 10.084, 23.033], [1.417, 8.921, 22.27], [3.602, 5.311, 14.416], [1.611, 4.931, 13.852], [5.462, 10.122, 18.511], [7.933, 5.124, 19.809], [8.266, 8.185, 22.594], [1.171, 3.513, 15.963], [9.414, 3.233, 23.552], [4.234, 6.926, 19.309], [1.74, 3.309, 23.605], [1.842, 6.734, 23.484], [1.396, 1.317, 22.064], [4.076, 1.353, 17.769], [8.225, 8.576, 19.4], [8.012, 8.01, 14.215], [7.434, 7.213, 20.834], [10.503, 10.413, 21.471], [4.145, 8.353, 21.521], [8.836, 10.414, 20.013], [5.164, 2.995, 18.175], [6.429, 0.62, 23.81], [2.873, 8.481, 19.277], [3.954, 3.515, 15.076], [3.455, 3.17, 19.501], [9.276, 6.521, 19.161], [10.631, 6.902, 17.682], [5.383, 6.812, 17.439], [1.228, 10.175, 19.705], [8.178, 4.877, 22.918], [1.311, 5.101, 18.291], [6.709, 1.502, 21.506], [1.743, 6.974, 20.04], [8.806, 3.663, 18.635], [6.939, 3.316, 23.401], [9.57, 6.609, 22.93], [4.095, 1.504, 21.557], [4.296, 6.591, 23.442], [0.293, 3.356, 17.784], [2.971, 1.699, 23.203], [2.072, 10.127, 15.808], [7.415, 1.249, 15.354], [4.286, 8.745, 17.449], [3.27, 8.582, 15.581], [9.253, 3.011, 16.132], [9.982, 6.429, 13.807], [7.208, 6.169, 13.768], [2.272, 7.41, 14.292], [1.352, 6.73, 12.784], [1.775, 8.181, 17.584], [4.023, 6.61, 15.932], [10.325, 4.38, 14.639], [10.02, 0.483, 15.529], [7.802, 4.738, 16.639], [6.065, 2.799, 14.351], [6.727, 8.467, 18.049], [0.408, 10.095, 17.073], [6.306, 3.421, 16.582], [6.038, 10.142, 12.118], [8.019, 4.55, 14.583], [4.541, 1.222, 13.69], [2.432, 1.811, 15.0], [5.452, 5.206, 13.718], [6.721, 6.323, 15.933]]}, "notes_on_the_results": {"known_limit": "Where our DFT code holds a lanthanide's 4f shell in the core, it uses pslibrary's PAW files with an added f projector. That projector was set by agreement with VASP, so a repeat in VASP isn't wholly independent. "}, "run_times": ["melt and quench of 2 cells with the learned potential PET-MAD, 64 runs (167 atoms): 2,367 to 5,759 s each on 4 vCPUs (AMD EPYC, Intel Xeon).", "r²SCAN relaxation in our DFT code, 127 runs (167 atoms): 127 to 958 s each on 16 vCPUs (AMD EPYC, Intel Xeon).", "HSE06 single point in our DFT code, 4 runs (167 atoms): 510 to 1,216 s each on 16 vCPUs (AMD EPYC, Intel Xeon)."]}